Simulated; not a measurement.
{"formula": "NaAgGaF6", "space_group": "P4_2nm", "property": "effective masses", "method": {"name": "r²SCAN without spin–orbit coupling or phonons, as the bare bands' conductivity masses, averaged over each edge's carriers at 300 K", "program": "The DFT code and BoltzTraP2 26.3.1"}, "notes": ["A carrier's mass is the harmonic mean over directions.", "The distance to the next band is the least at one k-point, among the states within 0.1 eV of the edge.", "The masses are averaged over magnetic domains.", "Spin–orbit coupling splits a degenerate valence top, and can make the holes' density-of-states mass lighter.", "The moments are held in their order, which a real crystal may have lost at 300 K. Another order, even of nearly the same energy, can halve or double a heavy mass.", "Values are capped at 50 mₑ. A heavier mass is only rough, and the interpolation's noise can make it far too light.", "The remaining notes are on the crystal's structure and ground state.", "r²SCAN can choose the wrong magnetic order, or give one to a crystal that really has none."], "caution": "Some of these results are doubtful; see the notes after them.", "structure": {"cell": {"a": 4.835, "c": 9.979}, "sites": [["Na", "2a", 0, 0, 0], ["Ag", "2a", 0, 0, 0.3273], ["Ga", "2a", 0, 0, 0.662], ["F", "4c", 0.1856, 0.1856, 0.5234], ["F", "4c", 0.1921, 0.1921, 0.8104], ["F", "4c", 0.2284, 0.2284, 0.166]], "relaxed_in": "r²SCAN", "starting_structure": "a calculated one from the Alexandria database"}, "values": {"electron_mass_mₑ": 18, "electron_masses_by_direction_mₑ": {"in the ab plane": 13, "along c": "over 50"}, "electron_density_of_states_mass_mₑ": 10, "effective_density_of_conduction_states_at_300_K_per_cm3": 8.1e+20, "distance_to_the_next_conduction_band_of_its_spin_eV": 0.0, "hole_mass_mₑ": "over 50", "hole_masses_by_direction_mₑ": {"in the ab plane": "over 50", "along c": "over 50"}, "hole_density_of_states_mass_mₑ": 33, "effective_density_of_valence_states_at_300_K_per_cm3": 4.8e+21, "distance_to_the_next_valence_band_of_its_spin_eV": 0.0}, "ground_state": {"method": "r²SCAN", "program": "dft", "energy_above_hull_meV_per_atom": 39, "magnetic_order": "antiferromagnetic"}, "notes_on_the_results": {"notes": ["Electrons: 13.4 mₑ in the ab plane and 63 along c, with a harmonic mean of 18.1. Their density-of-states mass, with all bands and valleys, is 10.2 mₑ. At the edge's own wavevector, the next band of its spin lies 0.05 eV higher. Among the states within 0.1 eV of the edge, that vertical distance falls to zero.", "Holes: 330 mₑ in the ab plane and 140 along c, with a harmonic mean of 220. Their density-of-states mass, with all bands and valleys, is 33.4 mₑ. Two bands of one spin meet at the edge, to within 5 meV.", "The gap of these bands, 0.66 eV, is well under HSE06's, 2.48, so their edges may be other states than the real ones, or have other shapes.", "The magnetic cell is twice as large as the crystal's primitive cell. That folds the bands, so the next band can be the same one, brought from another wavevector.", "The remaining notes are on the crystal's structure and ground state.", "Without a U, the gap in r²SCAN of a compound with moments on an open d shell can be several times too narrow."], "on_the_method": {"known_error": "We have no test on magnets or on bands as narrow as its electrons' and holes', whose masses depend strongly on the functional, and whose real carriers often hop as small polarons."}}, "run_times": {"this_property": ["r²SCAN single point with band energies, 7 runs (36 atoms, 96 k-points, spin-polarised): from 52 s (bands at 82 k-points) to 6.8 min (bands at 160 k-points) on 16 vCPUs, summing to 28 min.", "BoltzTraP2, band interpolation and Boltzmann transport (36 atoms, 12 bands, 96 irreducible k-points): 4 s on 4 vCPUs (AMD EPYC).", "Together these used 7.4 vCPU-hours."]}}